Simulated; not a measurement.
{"formula": "AgZnGaS3", "space_group": "Cm", "property": "self-trapping of a carrier as a small polaron", "of": {"carrier": "electron"}, "method": {"name": "r²SCAN supercell at one k-point, searched from several distortions in PBEsol, with the carrier's self-interaction avoided by taking its energy from an orbital of the distorted, neutral cell and its forces from a run with a twentieth of it, and corrected for the cell's size", "program": "VASP 6.6.1, with our DFT code for the permittivities, and pydefect 0.10.1 for the correction", "known_error": "In 34 cases in oxides and halides, of which only three were free holes, it agreed with measurement on whether a carrier traps itself."}, "notes": ["A starting distortion around a single atom was calculated for Ga, and for no other element.", "The remaining notes are on the crystal's structure and ground state.", "r²SCAN puts Cu's and Ag's filled d levels too high, so such a compound's gap is typically 0.6 to 1.1 eV too narrow, and can close."], "structure": {"cell": {"a": 12.933, "b": 3.798, "c": 5.666, "beta": 115.86}, "sites": [["Ag", "2a", 0, 0, 0], ["Zn", "2a", 0.3326, 0, 0.3155], ["Ga", "2a", 0.6638, 0, 0.6643], ["S", "2a", 0.1777, 0, 0.4378], ["S", "2a", 0.4986, 0, 0.6981], ["S", "2a", 0.8182, 0, 0.0662]], "relaxed_in": "r²SCAN", "starting_structure": "a calculated one, made by putting other elements into a structure from the Materials Project or the Crystallography Open Database and relaxing it with the learned potential PET-OMat"}, "values": {"trapping_energy_eV": 0.0}, "ground_state": {"method": "r²SCAN", "program": "our DFT code", "energy_above_hull_meV_per_atom": 22, "magnetic_order": "none"}, "notes_on_the_results": {"notes": ["The supercell has 48 atoms, and its images lie 9.5 Å apart. In that cell, at one mean-value k-point, away from Γ, VASP relaxed two starting distortions with PBEsol, and then with r²SCAN the lowest that stayed localised. In r²SCAN, at that k-point, the undistorted cell's lowest empty orbital is 52% on S, 31% on Ga, 9% on Ag and 7% on Zn, counting only what lies within spheres about the atoms, which would miss much of it if it is s-like. The electron's level is the energy of the lowest empty orbital of the distorted, neutral cell.", "A localised electron is only metastable, and costs 0.84 eV more than a free one at the conduction-band bottom. So the trapping energy is given as 0. Its level lies 0.17 eV above that edge, and the distortion costs 0.67 eV.", "37% of its orbital is on one Ga, with 40% in all on four S nearby. The Ga's 4 bonds to S, of 2.23 to 2.35 Å, lengthen by between 0.10 and 0.17 Å.", "These energies already include pydefect's correction for the cell's small size, mostly for the ions' polarisation beyond it. It lowers the electron's energy by 0.10 eV and deepens its level by 0.20 eV, but those parts depend on the supercell, and only the totals belong to the crystal. The correction uses a high-frequency permittivity of 5.9 to 6.2 by axis, and a static permittivity of 8.6 to 9.4 by axis."]}, "run_times": {"this_property": ["Our DFT code, r²SCAN single point (6 atoms, 64 k-points): 4 s on 4 vCPUs (AMD EPYC 9R45).", "Our DFT code, r²SCAN DFPT Γ-point phonons, permittivity and Born charges with their ground state (6 atoms, 200 k-points, 1,372-point k-mesh for the density and further k-points of its own for the field's response): 49 s on 16 vCPUs (AMD EPYC).", "pydefect, finite-size charge corrections, 3 runs: 2 to 3 s each on 4 vCPUs (AMD EPYC), summing to 7 s."]}}